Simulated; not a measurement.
{"material": "P6/mmm SrAg₅(0001) on Pm-3m ZrIr₃(111)", "family": "joints between two conductors", "design": {"substrate": "ZrIr3", "film": "SrAg5", "fit": 1}, "method": "One abrupt interface between two stoichiometric slabs in vacuum, at 0 K, with the film strained to the substrate. Indices are on the axes of each space group's standard setting. Each crystal was relaxed beforehand in r²SCAN+rVV10 in VASP. The learned potential PET-MAD ranked its faces and endings, and with D3 chose the arrangement, and but for magnetic metals and some other magnets set the film's thinning and inner displacements and each slab's far face, which DFT holds as they are. r²SCAN+rVV10 in our DFT code (PAW, 480 eV, dipole correction) relaxed up to 6 Å on each side of the interface, and the same atoms of each slab alone, for up to three pairs of endings. The values are those of the pair with the highest work of separation less the cost of its two cuts, which is the potential's less what the bare slabs gain in DFT.", "check_against_measurements": {"summary": "The works were compared with published values for 30 pairs. The 6 pairs of solid elements, whose values rest on estimated surface energies, were 0.27 J/m² off (root mean square), but the 24 of a metal on a carbide, nitride or boride, mostly measured as liquid drops and then raised by 28% (the median by which the solid metals' calculated surface energies exceed their liquids' measured surface tensions), were 1.3 J/m² too high on average, and their differences hardly beat predicting none (1.15 against 1.26 J/m²). The work functions of 41 faces, nearly all of elements, were 0.31 eV off, and 0.11 eV too low on average. Works between other compounds, and the distance, are unchecked. About a fifth of the library was added after this comparison: most of its magnets, ordered alloys and semimetals, every crystal of over 24 atoms, and those with Pr, Nd or a noble gas.", "properties": {"work of separation": {"bar": "missed, with an error in a change of 1.18 J/m², against a bar of 0.45 and 1.44 for predicting no change", "least_change_taken_as_resolved": "1.45 J/m²"}, "contact potential": {"bar": "missed, with an error in a change of 0.41 eV, against a bar of 0.30 and 0.82 for predicting no change", "least_change_taken_as_resolved": "0.45 eV"}}}, "warnings": ["Nothing tests how far the two crystals would react in time, or whether this interface could be grown. Other faces, endings or oxygen contents can give very different values."], "substrate": {"formula": "ZrIr3", "space_group": "Pm-3m", "lattice_lengths_A": [3.943, 3.943, 3.943], "face": "(111)", "cells_in_the_ending": 1, "outer_planes_before_relaxing": "ZrIr₃, ZrIr₃ at 2.3 Å", "on_the_relaxed_bare_face": "each element's outermost atom lies at a depth of 0.0 Å for Zr and 0.1 Å for Ir", "bare_work_function_eV": 4.79}, "film": {"formula": "SrAg5", "space_group": "P6/mmm", "lattice_lengths_A": [5.697, 5.697, 4.548], "face": "(0001)", "cells_in_the_ending": 1, "outer_planes_before_relaxing": "SrAg₂, Ag₃ at 2.3 Å", "on_the_relaxed_bare_face": "each element's outermost atom lies at a depth of 0.0 Å for Ag and 0.2 Å for Sr", "note": "The lattice lengths are the unstrained crystal's, and the bare levels the strained film's.", "bare_work_function_eV": 3.78}, "fit": "1 cell of SrAg₅(0001) on 1 of ZrIr₃(111), with [2-1-10] along [10-1], in 26.9 Å² and 42 atoms; the film is strained by −2.1% and −2.1% in the plane and +1.9% along its normal", "values": {"work_of_separation_J_per_m2": 2.9, "shortest_distance_across_A": 2.8, "contact_potential_eV": -1.02}, "standard_errors": {"work_of_separation_J_per_m2": 0.01, "contact_potential_eV": 0.24, "shortest_distance_across_A": 0.03}, "definitions": {"work_of_separation_J_per_m2": "The energy to part the interface into two relaxed slabs, with the film still strained.", "shortest_distance_across_A": "The shortest distance between an atom of the substrate and one of the film.", "contact_potential_eV": "The film's work function less the substrate's, on the bare faces that join.", "standard_errors": "Rough allowances for tied endings, a field in a slab, charge in r²SCAN's bands or a semimetal's gap on the k-mesh. They aren't statistical, and leave out the method's own error."}, "search": ["the learned potential PET-MAD, with D3's dispersion, relaxed 32 placings of 2 pairs of endings, and has a work of separation of 3.16 J/m² for this one", "ZrIr₃ ends, before relaxing and in one cell of its face, in ZrIr₃, ZrIr₃ at 2.3 Å", "SrAg₅ ends, before relaxing and in one cell of its face, in SrAg₂, Ag₃ at 2.3 Å"], "other_endings": ["in the same DFT with SrAg₅ ending in Ag₃, SrAg₂ at 2.3 Å, which ranks 0.01 J/m² behind: contact potential −0.54 eV and work of separation 2.89 J/m², with a bare work function of 4.26 eV for SrAg₅ and Ag–Ir nearest across (its joined cell's furthest atom, of Sr, moved 0.22 Å)", "another pair of endings ties with the first, in this ranking or in the potential's alone, so its values could have come first"], "bonding": "shortest distance across 2.80 Å (Ag–Ir, the film's atom first); contacts within 1.17 times their covalent radii and 0.7 Å of both atoms' shortest: Ag–Ir 14.9 per nm² at 2.80–2.90 Å, Sr–Ir 3.7 per nm² at 2.88 Å, Ag–Zr 7.4 per nm² at 2.91–3.09 Å", "structure": {"cell_A": [[5.576, 0.0, 0.0], [-2.788, 4.829, 0.0], [0.0, 0.0, 38.4]], "symbols": "Zr Ir Ir Ir Zr Ir Ir Ir Zr Ir Ir Ir Zr Ir Ir Ir Zr Ir Ir Ir Zr Ir Ir Ir Ag Ag Ag Sr Ag Ag Ag Ag Ag Sr Ag Ag Ag Ag Ag Sr Ag Ag", "substrate_atoms": 24, "positions_from_the_learned_potential_A": [[2.79, 1.61, 6.56], [-1.4, 4.02, 6.56], [0.0, 1.61, 6.56], [1.39, 4.02, 6.56], [-0.0, 3.22, 8.76], [4.18, 0.81, 8.77], [2.79, 3.21, 8.77], [1.4, 0.81, 8.77], [-0.0, 0.0, 11.05], [1.39, 2.41, 11.05], [2.79, 0.0, 11.05], [-1.39, 2.41, 11.05], [2.78, 1.62, 13.3], [-1.39, 4.03, 13.33], [-0.0, 1.61, 13.33], [1.39, 4.03, 13.33], [0.0, 3.19, 15.6], [4.18, 0.81, 15.6], [2.79, 3.22, 15.61], [1.4, 0.81, 15.6], [0.0, 0.04, 17.82], [1.42, 2.4, 17.92], [0.0, 4.75, 17.76], [4.15, 2.4, 17.92], [-0.0, 0.22, 31.84], [-1.4, 2.63, 31.84], [1.39, 2.63, 31.84], [2.79, 0.22, 29.66], [2.79, 3.43, 29.54], [-0.0, 1.83, 29.54], [0.0, 0.21, 27.25], [-1.39, 2.63, 27.25], [1.39, 2.63, 27.25], [2.79, 0.21, 25.02], [2.79, 3.45, 24.93], [0.0, 1.81, 24.93], [0.0, 0.21, 22.56], [-1.39, 2.63, 22.64], [1.39, 2.63, 22.64], [2.78, 0.23, 20.62], [2.79, 3.31, 20.26], [-0.0, 1.91, 20.25]], "relaxed_positions_A": [[2.79, 1.61, 6.56], [-1.4, 4.02, 6.56], [0.0, 1.61, 6.56], [1.39, 4.02, 6.56], [-0.0, 3.22, 8.76], [4.18, 0.81, 8.77], [2.79, 3.21, 8.77], [1.4, 0.81, 8.77], [0.0, 0.0, 11.05], [1.39, 2.41, 11.05], [2.79, 0.0, 11.05], [-1.39, 2.41, 11.05], [2.79, 1.61, 13.32], [-1.39, 4.02, 13.34], [0.0, 1.61, 13.33], [1.4, 4.02, 13.33], [0.01, 3.19, 15.59], [4.2, 0.8, 15.61], [2.79, 3.22, 15.61], [1.39, 0.8, 15.61], [0.01, 0.01, 17.81], [1.43, 2.4, 17.9], [0.01, 4.74, 17.76], [4.17, 2.4, 17.9], [0.0, 0.22, 31.87], [-1.39, 2.63, 31.88], [1.39, 2.64, 31.87], [2.8, 0.22, 29.69], [2.8, 3.44, 29.58], [0.01, 1.83, 29.58], [0.01, 0.22, 27.28], [-1.38, 2.63, 27.28], [1.4, 2.63, 27.28], [2.79, 0.21, 25.02], [2.81, 3.43, 24.96], [-0.01, 1.82, 24.95], [0.01, 0.21, 22.6], [-1.39, 2.62, 22.65], [1.4, 2.62, 22.66], [2.8, 0.23, 20.62], [2.8, 3.31, 20.29], [0.01, 1.88, 20.27]], "largest_force_eV_per_A": 0.014}, "run_times": ["structure search with the learned potential PET-MAD and D3 (42 atoms): 114 s on 16 vCPUs (AMD EPYC).", "r²SCAN+rVV10 relaxation of a slab in our DFT code, 5 runs (18 to 42 atoms): 31 to 130 s each on 16 vCPUs (AMD EPYC, Intel Xeon).", "r²SCAN+rVV10 single point of a slab in our DFT code, 5 runs (18 to 42 atoms): 22 to 149 s each on 16 vCPUs (AMD EPYC, Intel Xeon)."]}